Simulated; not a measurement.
{"formula": "YScTe", "space_group": "P4/nmm", "property": "magnetic ground state among collinear orders", "method": {"name": "r²SCAN+rVV10", "program": "dft", "known_error": "On metals with no moment on V to Ni or in an f shell in our tests, it told rightly whether a magnet has a net moment or is an antiferromagnet in 4 of 7, gave moments to 7 of 18 that have no magnetic order, and made weak magnets' moments several times too large. Its competing phases and elements may have used any of our builds. Put on one zero, their energies agreed within 0.13 meV per atom in nine of ten, but about one magnetic run in fifty ended in another state."}, "notes": ["The moments are spins alone, and a site's is that within a sphere whose radius is about 0.4 of its atom's shortest bond.", "The values with spin–orbit coupling rest on a further run, with no atom moved and the spins started along c. All the others leave it out.", "r²SCAN+rVV10 can give a metal moments that are too large, or that the real one lacks, and can choose the wrong order."], "caution": "Some of these results are doubtful; see the notes after them.", "structure": {"origin_choice": 2, "cell": {"a": 4.224, "c": 8.385}, "sites": [["Y", "2c", 0.25, 0.25, 0.364], ["Sc", "2a", 0.75, 0.25, 0], ["Te", "2c", 0.25, 0.25, 0.7412]], "relaxed_in": "r²SCAN+rVV10", "starting_structure": "a calculated one from the Alexandria database"}, "values": {"magnetic_order": "antiferromagnetic", "kind_of_order_is_decided_in_this_method": false, "net_moment_μB_per_formula_unit": 0.0, "site_moments_μB": {"Sc": [0.47, -0.47]}, "with_spin_orbit": {"sizes_of_spin_moments_μB": {"Sc": 0.47}}, "without_it_on_the_same_k_points": {"sizes_of_spin_moments_μB": {"Sc": 0.47}}, "list_of_orders": [{"order": "the ground state's order (spins opposed in none of the Sc–Sc pairs at 2.99 Å and all at 8.38 Å)", "energy_meV_per_magnetic_atom": -4.2}, {"order": "spins opposed in none of the Sc–Sc pairs at 2.99 Å and half at 8.38 Å", "energy_meV_per_magnetic_atom": -2.1}, {"order": "parallel spins", "energy_meV_per_magnetic_atom": 0}, {"order": "spins opposed in 1/4 of the Sc–Sc pairs at 2.99 Å and none at 8.38 Å", "energy_meV_per_magnetic_atom": 27}]}, "ground_state": {"method": "r²SCAN+rVV10", "program": "dft", "energy_above_hull_meV_per_atom": 0}, "notes_on_the_results": {"notes": ["By their coarse meshes of k-points, the list's energies can be several meV off.", "The magnetic order is undecided, since the lowest states are too close to rank with confidence. One of them has a net moment of 0.7 μB per formula unit, and the values are for another. Spins are parallel out to 6.68 Å, and opposed in all of the Sc–Sc pairs at 8.38 Å and in none at 8.45 Å. The spins form alternating (001) layers, 8.4 Å apart.", "This is the lowest state found from 11 collinear starts. The list's distances and energies, per Sc, are from rougher runs with fewer k-points, on the structure relaxed from parallel spins. With the full k-points, and relaxed only where that promised a gain, this state lies 2.0 meV per Sc below parallel spins. Relaxing this order promised next to no gain, so its structure is the one to which the parallel start relaxed. The list leaves out further states, from +33 up."]}}